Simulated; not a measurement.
{"formula": "Cs2RbMnCl6", "space_group": "I4/mmm", "property": "band gap", "method": {"name": "HSE06, without phonons or spin–orbit coupling", "program": "dft", "known_error": "In our tests on 44 magnetic insulators of 3d metals, HSE06 missed the measured gap, mostly an edge of absorption, by 0.7 eV on average, and was usually too wide."}, "notes": ["The least direct gap is taken within one spin.", "HSE06 can hold up moments and open a false gap in a compound that is really a metal, as many with one d electron or a mixed valence are.", "Coordinates of k are in the reciprocal axes of the conventional cell.", "The remaining notes are on the crystal's structure and ground state.", "r²SCAN+U+rVV10 can choose the wrong magnetic order, or give one to a crystal that really has none."], "caution": "The crystal's structure or ground state is in some doubt; see the notes after the results.", "values": {"band_gap_eV": 1.64, "gap_type": "indirect", "valence_top_at": "zone-boundary point k = (0.5, 0, 0.5)", "conduction_bottom_at": "zone-boundary point k = (0.5, 0.5, 0.5)", "least_direct_gap_eV": 1.7, "least_direct_gap_at": "zone-boundary point k = (0.5, 0.5, 0.5)", "sizes_of_the_largest_moments_within_atomic_spheres_μB": {"Mn": 3.71}}, "structure": {"cell": {"a": 7.54, "c": 11.209}, "sites": [["Cs", "4d", 0, 0.5, 0.25], ["Rb", "2a", 0, 0, 0], ["Mn", "2b", 0, 0, 0.5], ["Cl", "4e", 0, 0, 0.2712], ["Cl", "8h", 0.2836, 0.2836, 0]], "relaxed_in": "r²SCAN+U+rVV10 (U = 1.7 eV on Mn)", "starting_structure": "a calculated one from the Open Quantum Materials Database"}, "ground_state": {"method": "r²SCAN+U+rVV10", "program": "dft", "energy_above_hull_meV_per_atom": 33, "band_gap_eV": 0.51, "magnetic_order": "ferromagnetic", "kind_of_order_is_decided_in_this_method": false}, "notes_on_the_results": {"notes": ["Both edges belong to the majority spin.", "The remaining notes are on the crystal's structure and ground state.", "The magnetic order is undecided, since the lowest states are too close to rank with confidence. The spins lie 7.5 Å or more apart and hardly couple, so they would be paramagnetic at all but the lowest temperatures.", "The gap depends on the order: in r²SCAN+U+rVV10 and on the same k-points, another state, with opposed spins and no net moment, has a gap that is 0.08 eV wider."]}, "run_times": {"this_property": ["HSE06 single point with band energies (10 atoms, 3×3×3 k-mesh, bands at 6 k-points, spin-polarised): 13 s on 16 vCPUs (AMD EPYC)."]}}